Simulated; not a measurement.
{"formula": "TaCoP", "space_group": "Pnma", "property": "surface energy and work function", "of": {"face": "(0 0 1)", "termination": "Co, with P at 0.38 Å beneath it as cut"}, "method": {"name": "r²SCAN on a slab", "program": "dft", "known_error": "In our r²SCAN tests on four faces of Fe and Ni, work functions were 0.25 to 1.0 eV too low, and Fe's mean surface energy matched measurement; other magnets' are untested."}, "notes": ["The slab was started in the crystal's magnetic order, and no other was tried at the face.", "The surface stress is rough: in our test on one face of a metal, it went from 0.8 to 1.9 N/m with the mesh and the thickness.", "The moments are sizes, for each element's outermost atoms, however deep those lie. Each is within a sphere whose radius is about 0.4 of its atom's shortest bond, so a change in that bond at the face changes the value by that alone.", "The slab is bare and stoichiometric. A learned potential (PET-OMat) chose its cut and starting positions, from which r²SCAN relaxed it. A reconstruction may have been missed, and no other thickness was tried.", "The values leave out spin–orbit coupling.", "The remaining notes are on the crystal's structure and ground state.", "r²SCAN can give a metal moments that are too large, or that the real one lacks, and can choose the wrong order."], "values": {"surface_energy_J_per_m2": 2.4, "work_function_eV": 4.25, "tensile_surface_stress_averaged_over_directions_N_per_m": 2.8, "outer_atoms_move_out_from_slab_middle_A": {"Co": -0.13}, "moment_within_spheres_of_topmost_atoms_μB": {"Co": 1.41}, "their_moment_within_spheres_in_the_crystal_μB": {"Co": 0.71}}, "structure": {"cell": {"a": 6.073, "b": 3.566, "c": 6.94}, "sites": [["Ta", "4c", 0.0223, 0.25, 0.1717], ["Co", "4c", 0.1439, 0.25, 0.5656], ["P", "4c", 0.2795, 0.25, 0.8796]], "relaxed_in": "r²SCAN", "starting_structure": "a calculated one from the Materials Project", "slab": {"atoms": 24, "thickness_A": 13.9, "surface_cell": {"a": 3.57, "b": 6.07, "gamma": 90.0}}}, "ground_state": {"method": "r²SCAN", "program": "dft", "energy_above_hull_meV_per_atom": 0, "magnetic_order": "ferromagnetic"}, "notes_on_the_results": {"notes": ["The cut breaks 18.5 Co–P (2.25 Å), 18.5 Ta–Co (2.83 Å), 9.2 Co–Co (2.66 Å), 9.2 Ta–P (2.56 Å) and 9.2 Ta–Ta (2.99 Å) bonds per nm², for the two new faces together.", "Another cut of this face gives 2.63 J/m²."]}, "run_times": {"this_property": ["The learned potential PET-OMat, first guess at the structure, which DFT may not use (12 atoms): 9 s on 4 vCPUs (Intel Xeon).", "The learned potential PET-OMat, screening and relaxations of candidate slabs, 3 runs (at most 96 atoms): from 41 s (1 face) to 2.8 min (13 faces) on 16 vCPUs (AMD EPYC), summing to 4.2 min.", "r²SCAN relaxation in a fixed cell, 5 runs (spin-polarised, cell with vacuum): from 70 s (24 atoms, 66 k-points, 6 steps) to 11 min (48 atoms, 33 k-points, 10 steps) on 16 vCPUs (AMD EPYC), summing to 21 min.", "r²SCAN single point, 9 runs (spin-polarised): from 37 s (12 atoms, 1,440 k-points) to 8.7 min (48 atoms, 64 k-points, cell with vacuum) on 16 vCPUs (AMD EPYC), summing to 21 min.", "Together these used 12 vCPU-hours.", "These runs were for 5 cuts of its faces together."]}}